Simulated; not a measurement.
{"formula": "Ba2HfO4", "space_group": "I4/mmm", "property": "dielectric response", "method": {"name": "r²SCAN perturbation theory, at 0 K", "program": "dft", "known_error": "In our tests against measurements, in r²SCAN, electronic permittivities under 5, in transition metals' compounds, were typically 10% off (4 crystals), and static ones from 20 to 40 were 16% off (20, mostly measured at room temperature)."}, "notes": ["The indices and the reflectance, at normal incidence, hold well below the gap and above the vibrations, and the polarisability is by Clausius and Mossotti's relation. A single permittivity is a mean over directions, and the single index and the reflectance follow from the mean electronic permittivity. The principal indices are listed lowest first, and the birefringence is their spread.", "Tensors have x along a and y in the plane of a and b, and a Born tensor is that of the atom at its site's listed position, with a row for each direction of the field. An element's sites are numbered in the structure's order.", "The listed frequencies are harmonic, at Γ and transverse, with each degenerate set given once. Stability away from Γ wasn't calculated.", "The values leave out spin–orbit coupling.", "The remaining notes are on the crystal's structure and ground state.", "The gap in r²SCAN is typically 20 to 30% too narrow, by our tests."], "values": {"static_permittivity": 29.1, "electronic_permittivity": 4.07, "ionic_permittivity": 25.0, "refractive_index": 2.02, "principal_refractive_indices": [2.009, 2.009, 2.035], "birefringence": 0.026, "reflectance_below_the_gap": 0.114, "electronic_polarisability_Å3_per_formula_unit": 14.1, "static_permittivity_tensor": [[34.4, 0, 0], [0, 34.4, 0], [0, 0, 18.6]], "electronic_permittivity_tensor": [[4.04, 0, 0], [0, 4.04, 0], [0, 0, 4.14]], "born_charges_e": [{"site": "Ba", "mean": 2.68, "tensor": [[2.55, 0, 0], [0, 2.55, 0], [0, 0, 2.94]]}, {"site": "Hf", "mean": 5.41, "tensor": [[5.61, 0, 0], [0, 5.61, 0], [0, 0, 5.02]]}, {"site": "O1", "mean": -2.75, "tensor": [[-2.04, 0, 0], [0, -4.4, 0], [0, 0, -1.81]]}, {"site": "O2", "mean": -2.64, "tensor": [[-2.13, 0, 0], [0, -2.13, 0], [0, 0, -3.64]]}], "infrared_active_frequencies_cm-1": [104, 138, 165, 227, 291, 439, 532], "permittivity_that_each_adds": [9.71, 1.66, 6.21, 3.64, 2.9, 0.26, 0.65], "other_optical_frequencies_cm-1": [86, 151, 225, 264, 544], "highest_polar_longitudinal_frequency_cm-1": 640}, "structure": {"cell": {"a": 4.167, "c": 13.482}, "sites": [["Ba", "4e", 0, 0, 0.3523], ["Hf", "2a", 0, 0, 0], ["O", "4c", 0, 0.5, 0], ["O", "4e", 0, 0, 0.1561]], "relaxed_in": "r²SCAN", "starting_structure": "a calculated one from the Materials Project"}, "ground_state": {"method": "r²SCAN", "program": "dft", "energy_above_hull_meV_per_atom": 0, "magnetic_order": "none"}, "notes_on_the_results": {"notes": ["Of the 25.0 that the ions add to the mean permittivity, 9.71 comes from the vibration at 104 cm⁻¹ (kinetic energy 44% Ba, 29% O and 27% Hf), 6.21 from that at 165 cm⁻¹ (68% O and 29% Hf) and 3.64 from that at 227 cm⁻¹ (92% O). The polar vibrations' mean frequency, weighted by what each adds and taken over inverse squares, is 138 cm⁻¹.", "The lowest optical vibration's kinetic energy is 99% Ba, and the highest one's 100% O.", "The structure's symmetry forbids piezoelectricity."]}, "run_times": {"this_property": ["r²SCAN DFPT Γ-point phonons, permittivity and Born charges with their ground state (7 atoms, 72 k-points, 72-point k-mesh for the field's response in a reduced basis): 5.0 min on 4 vCPUs (AMD EPYC)."]}}